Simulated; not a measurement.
{"formula": "Rb2U3O8(TeO3)2", "space_group": "P-1", "property": "elastic stiffness", "method": {"name": "r²SCAN, from the stresses under strains of about 1% with the atoms relaxed, at 0 K", "program": "dft", "known_error": "In our tests of r²SCAN on semiconductors and insulators without moments, the bulk modulus was typically 6% from the measured one (167 crystals), and the shear modulus 4%, mostly too high (57)."}, "notes": ["The constants are the independent ones, in Voigt's notation, with x along a and y in the plane of a and b.", "The first three moduli are a polycrystal's, as Hill's means of Reuss's and Voigt's bounds, and they give the sound speeds and the Debye temperature. The hydrostatic bulk modulus is a single crystal's, in the limit of zero pressure. The minimum conductivity is Cahill's estimate of what vibrations alone would carry in the same solid fully disordered, at high temperature, and isn't the crystal's.", "An elastically stable crystal can still have unstable vibrations.", "The values leave out spin–orbit coupling.", "The remaining notes are on the crystal's structure and ground state.", "Where empty 5f levels set the gap, that in r²SCAN can be far narrower than a hybrid functional's, and we haven't tested it against measurement.", "With spin–orbit coupling a gap in r²SCAN is usually too narrow, so it needn't be nearer the real one than the gap without."], "caution": "Some of these results are doubtful; see the notes after them.", "structure": {"cell": {"a": 7.016, "b": 7.211, "c": 8.219, "alpha": 106.64, "beta": 101.5, "gamma": 98.88}, "sites": [["Rb", "2i", 0.2971, 0.6139, 0.1681], ["U", "1a", 0, 0, 0], ["U", "2i", 0.3971, 0.8287, 0.765], ["Te", "2i", 0.1594, 0.3197, 0.4814], ["O", "2i", 0.0354, 0.7928, 0.7356], ["O", "2i", 0.0374, 0.2162, 0.9277], ["O", "2i", 0.1948, 0.5859, 0.4888], ["O", "2i", 0.3193, 0.9903, 0.0261], ["O", "2i", 0.3613, 0.2605, 0.3714], ["O", "2i", 0.3821, 0.0316, 0.6783], ["O", "2i", 0.395, 0.6108, 0.8372]], "relaxed_in": "r²SCAN", "starting_structure": "a measured one from the Crystallography Open Database"}, "values": {"bulk_modulus_GPa": 29.4, "shear_modulus_GPa": 19.0, "young_modulus_GPa": 46.8, "poisson_ratio": 0.23, "elastically_stable": true, "elastic_constants_GPa": {"C11": 123, "C12": 19.0, "C13": 18.7, "C22": 38.2, "C23": 23.8, "C33": 46.5, "C44": 22.9, "C55": 26.4, "C66": 20.6, "C14": 10.6, "C15": 7.5, "C16": 1.2, "C24": 12.8, "C25": 3.1, "C26": -1.8, "C34": 17.2, "C35": 0.7, "C36": 8.2, "C45": 4.3, "C46": 4.0, "C56": 8.9}, "density_g_per_cm3": 5.96, "hydrostatic_bulk_modulus_GPa": 22.1, "bulk_modulus_bounds_GPa": [22.1, 36.7], "shear_modulus_bounds_GPa": [14.2, 23.7], "universal_anisotropy_index": 4.0, "bulk_over_shear_modulus": 1.55, "young_moduli_along_x_y_z_GPa": [110, 21.7, 22.7], "linear_compressibilities_along_x_y_z_per_TPa": [4.3, 21.3, 19.6], "longitudinal_sound_speed_km_per_s": 3.03, "transverse_sound_speed_km_per_s": 1.78, "mean_sound_speed_km_per_s": 1.98, "debye_temperature_K": 224, "minimum_lattice_thermal_conductivity_W_per_m_K": 0.53}, "ground_state": {"method": "r²SCAN", "program": "dft", "energy_above_hull_meV_per_atom": 0, "magnetic_order": "none"}, "notes_on_the_results": {"notes": ["The crystal is so anisotropic that its polycrystal's moduli are only a rough guide."]}, "run_times": {"this_property": ["r²SCAN relaxation in a fixed cell for the elastic constants, 13 runs (21 atoms, 48 k-points): from 20 s (4 steps) to 37 s (7 steps) on 16 vCPUs (AMD EPYC), summing to 6.6 min."]}}